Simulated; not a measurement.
{"formula": "Rb3Ce2TbS6", "space_group": "C2/m", "property": "effective masses", "method": {"name": "r²SCAN+rVV10 without spin–orbit coupling or phonons, as the bare bands' conductivity masses, averaged over each edge's carriers at 300 K", "program": "Our DFT code and BoltzTraP2 26.3.1", "known_error": "We have no test on magnets or on bands as narrow as its holes', whose masses depend strongly on the functional, and whose real carriers often hop as small polarons."}, "notes": ["A carrier's mass is the harmonic mean over directions.", "The distance to the next band is the least at one k-point, among the states within 0.1 eV of the edge.", "A density-of-states mass is that of one band with both spins which would hold as many carriers.", "Real 4f levels, which are left out, can lie within the gap, and then take the place of a band edge.", "The moments are held in their order, which a real crystal may have lost at 300 K. Another order, even of nearly the same energy, can halve or double a heavy mass.", "Values are capped at 50 mₑ. A heavier mass is only rough, and the interpolation's noise can make it far too light.", "Coordinates of k are in the reciprocal axes of the conventional cell.", "The remaining notes are on the crystal's structure and ground state.", "Tb is calculated as trivalent, with its 4f electrons held in the core, so their moment and levels are left out. Its PAW file is pslibrary's, regenerated with an added f projector that was set by agreement with VASP.", "r²SCAN leaves the 4f electron of trivalent Ce at the Fermi level, which can make an insulator a metal. A partly filled 4f shell has several states in r²SCAN, and a calculation can end in one that is up to 0.1 eV per atom above the lowest.", "Beside the open 4f shell of trivalent Ce, Eu or Yb, the gap in r²SCAN+rVV10 usually opens at the 4f levels, and was 4 to 8 times too narrow in our tests on five oxides.", "r²SCAN+rVV10 can choose the wrong magnetic order, or give one to a crystal that really has none."], "caution": "Some of these results are doubtful; see the notes after them.", "structure": {"cell": {"a": 7.241, "b": 12.542, "c": 7.98, "beta": 107.61}, "sites": [["Rb", "2a", 0, 0, 0], ["Rb", "4g", 0, 0.3322, 0], ["Ce", "4h", 0, 0.1666, 0.5], ["Tb", "2d", 0, 0.5, 0.5], ["S", "4i", 0.2416, 0, 0.6978], ["S", "8j", 0.228, 0.3378, 0.6974]], "relaxed_in": "r²SCAN+rVV10", "starting_structure": "a calculated one from the Alexandria database"}, "values": {"electron_mass_mₑ": 1.0, "electron_masses_by_direction_mₑ": {"at 3° from the normal to the ab plane": 0.92, "across that direction": 1.1}, "electron_density_of_states_mass_mₑ": 1.2, "effective_density_of_conduction_states_at_300_K_per_cm3": 3.4e+19, "conduction_bottom_at": "zone-boundary point k = (0, 1, 0)", "distance_to_the_next_conduction_band_of_its_spin_eV": 0.09, "distance_to_the_conduction_bottom_of_the_other_spin_eV": 0.11, "hole_mass_mₑ": "over 50", "hole_masses_by_direction_mₑ": {"along b": 38, "along a": 38, "normal to the ab plane": "over 50"}, "hole_density_of_states_mass_mₑ": 14, "effective_density_of_valence_states_at_300_K_per_cm3": 1.3e+21, "valence_top_at": "Γ", "distance_to_the_next_valence_band_of_its_spin_eV": 0.0, "distance_to_the_valence_top_of_the_other_spin_eV": 2.03}, "ground_state": {"method": "r²SCAN+rVV10", "program": "our DFT code", "energy_above_hull_meV_per_atom": 3, "magnetic_order_without_the_4f_moments_of_Tb": "ferromagnetic", "kind_of_order_is_decided_in_this_method": false}, "notes_on_the_results": {"notes": ["Holes, whose edge lies at Γ: 37.7 mₑ along b, 38.2 along a and 1900 normal to the ab plane, with a harmonic mean of 56. Their density-of-states mass, that of one band with both spins which would hold as many carriers as all their valleys do, is 13.9 mₑ. At the edge's own wavevector, the next band of its spin lies 0.09 eV lower. Among the states within 0.1 eV of the edge, that vertical distance falls to zero. The other spin's edge lies about 2.03 eV lower.", "HSE06 puts the valence top at zone-boundary point k = (0, 0, 0.5), so the holes' masses may differ from these.", "The gap of these bands, 0.75 eV, is well under HSE06's, 2.93, so their edges may be other states than the real ones, or have other shapes.", "The conduction band may be cerium's 4f, which r²SCAN misplaces.", "The remaining notes are on the crystal's structure and ground state.", "The magnetic order is undecided, since the lowest states are too close to rank with confidence.", "The gap depends on the order: in r²SCAN+rVV10 and on the same k-points, another state, with opposed spins and no net moment, has a gap that is 0.11 eV wider."]}, "run_times": {"this_property": ["Our DFT code, r²SCAN+rVV10 single point with band energies, 6 runs (12 atoms, 5×5×5 k-mesh, spin-polarised): from 25 s (bands at 1 k-point) to 5.3 min (bands at 265 k-points) on 16 vCPUs, summing to 12 min.", "BoltzTraP2, band interpolation and Boltzmann transport (12 atoms, 13 bands, 525 irreducible k-points): 6 s on 4 vCPUs (AMD EPYC).", "Together these used 3.2 vCPU-hours."]}}